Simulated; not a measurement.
{"formula": "Ta4Ru5In", "space_group": "P4/mmm", "property": "plasma frequency and Fermi velocity", "method": {"name": "r²SCAN", "program": "The DFT code and BoltzTraP2 26.3.1", "known_error": "In our tests on 28 metals, its plasma frequencies missed the measured ones by 13% in the median and were mostly too high, most of all in the magnets Fe and FeSn, at 1.7 and 2.6 times the measured."}, "notes": ["BoltzTraP2 interpolated the bands from 840 irreducible k-points. The sums over the Fermi surface are at 300 K, without spin–orbit coupling. The plasma frequency is Drude's, unscreened. All electrons are taken to have one mean free path λ, which isn't calculated. Correlations that make electrons heavier are left out.", "These are the figures of the magnetic order that is given, and can change much with that order.", "The remaining notes are on the crystal's structure and ground state.", "The magnetic orders were compared without spin–orbit coupling, which is strong on Ru, and can change which is lowest.", "r²SCAN can give a metal moments that are too large, or that the real one lacks, and can choose the wrong order."], "caution": "The crystal's structure or ground state is in some doubt; see the notes after the results.", "structure": {"cell": {"a": 3.182, "c": 15.712}, "sites": [["Ta", "2g", 0, 0, 0.0988], ["Ta", "2g", 0, 0, 0.2984], ["Ru", "1c", 0.5, 0.5, 0], ["Ru", "2h", 0.5, 0.5, 0.1982], ["Ru", "2h", 0.5, 0.5, 0.3906], ["In", "1b", 0, 0, 0.5]], "relaxed_in": "r²SCAN", "starting_structure": "a calculated one from the Alexandria database"}, "values": {"plasma_frequency_eV": 3.78, "rms_fermi_velocity_1e5_m_per_s": 3.4, "resistivity_times_mean_free_path_1e-16_ohm_m2": 13.0, "lowest_plasma_frequency_eV": 1.15, "highest_plasma_frequency_eV": 4.56, "resistivity_times_mean_free_path_along_best_axis_1e-16_ohm_m2": 9.04, "resistivity_times_mean_free_path_along_worst_axis_1e-16_ohm_m2": 96.8, "spin_polarisation_of_current_percent": 28}, "ground_state": {"method": "r²SCAN", "program": "dft", "energy_above_hull_meV_per_atom": 60, "magnetic_order": "ferromagnetic", "kind_of_order_is_decided_in_this_method": false}, "notes_on_the_results": {"notes": ["The plasma frequency is 4.56 eV in the ab plane and 1.15 along c, with a root mean square of 3.78.", "The resistivity times λ is 9.04 × 10⁻¹⁶ Ω m² in the ab plane and 96.8 along c, with a harmonic mean of 13.0.", "The mean plasma frequency is 3.03 eV for the majority spin and 2.26 eV for the minority spin, which add in squares. In these sums the two spins have 0.59 and 0.16 states per eV and atom, with root-mean-square velocities of 3.08 and 4.38 × 10⁵ m/s. With one relaxation time, the current's spin polarisation is 28%, in favour of the majority spin.", "The remaining notes are on the crystal's structure and ground state.", "The magnetic order is undecided, since the lowest states are too close to rank with confidence."]}, "run_times": {"this_property": ["r²SCAN single point with band energies, 8 runs (10 atoms, 576 k-points, spin-polarised): from 16 s (bands at 63 k-points) to 44 s (bands at 320 k-points) on 16 vCPUs (AMD EPYC), summing to 3.8 min.", "BoltzTraP2, band interpolation and Boltzmann transport, 4 runs (10 atoms, 20 bands): from 10 s (144 irreducible k-points) to 17 s (840 irreducible k-points) on 4 vCPUs (AMD EPYC), summing to 53 s.", "Together these used 65 vCPU-minutes."]}}